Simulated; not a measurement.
{"formula": "Rb2Sn2BiAs", "space_group": "P3m1", "property": "effective masses", "method": {"name": "r²SCAN+rVV10 without spin–orbit coupling or phonons, as the bare bands' conductivity masses, averaged over each edge's carriers at 300 K", "program": "The DFT code and BoltzTraP2 26.3.1", "known_error": "In our tests on two lead chalcogenides, of whose gaps spin–orbit coupling takes much, masses without it were about four times the measured ones or more."}, "notes": ["A carrier's mass is the harmonic mean over directions.", "The distance to the next band is the least at one k-point, among the states within 0.1 eV of the edge.", "Spin–orbit coupling splits a degenerate valence top, and can make the holes' density-of-states mass lighter.", "The remaining notes are on the crystal's structure and ground state.", "Without spin–orbit coupling, the gap in r²SCAN+rVV10 of a compound of Pb, Bi or Po can be far wider than the real one, as it is in PbTe and Bi₂Te₃.", "With spin–orbit coupling a gap in r²SCAN+rVV10 is usually too narrow, so it needn't be nearer the real one than the gap without."], "caution": "Some of these results are doubtful; see the notes after them.", "values": {"electron_mass_mₑ": 0.36, "electron_masses_by_direction_mₑ": {"in the ab plane": 0.27, "along c": 1.2}, "electron_density_of_states_mass_mₑ": 0.45, "effective_density_of_conduction_states_at_300_K_per_cm3": 7.6e+18, "conduction_bottom_at": "Γ", "distance_to_the_next_conduction_band_eV": 0.91, "hole_mass_mₑ": 0.42, "hole_masses_by_direction_mₑ": {"in the ab plane": 0.28, "along c": 10}, "hole_density_of_states_mass_mₑ": 1.4, "effective_density_of_valence_states_at_300_K_per_cm3": 4.1e+19, "valence_top_at": "Γ", "distance_to_the_next_valence_band_eV": 0.0}, "structure": {"cell": {"a": 4.348, "c": 13.376}, "sites": [["Rb", "1a", 0, 0, 0], ["Rb", "1b", "1/3", "2/3", 0.4766], ["Sn", "1c", "2/3", "1/3", 0.2691], ["Sn", "1c", "2/3", "1/3", 0.7905], ["Bi", "1a", 0, 0, 0.6769], ["As", "1b", "1/3", "2/3", 0.1766]], "relaxed_in": "r²SCAN+rVV10", "starting_structure": "a calculated one from the Open Quantum Materials Database"}, "ground_state": {"method": "r²SCAN+rVV10", "program": "dft", "energy_above_hull_meV_per_atom": 24, "magnetic_order": "none"}, "notes_on_the_results": {"notes": ["Spin–orbit coupling, which is left out, takes much of HSE06's gap, so the real masses may be far from these, and even several times lighter.", "Two bands meet at the valence top, to within 5 meV.", "With spin–orbit coupling HSE06 leaves little or no gap, so the real crystal may be a semimetal without these band edges."]}, "run_times": {"this_property": ["r²SCAN+rVV10 single point with band energies (6 atoms, 144 k-points, bands at 36 k-points): 17 s on 4 vCPUs (Intel Xeon).", "r²SCAN+rVV10 single point with band energies, 5 runs (6 atoms, 144 k-points): from 5 s (bands at 253 k-points) to 18 s (bands at 187 k-points) on 16 vCPUs, summing to 49 s.", "BoltzTraP2, band interpolation and Boltzmann transport (6 atoms, 4 bands, 576 irreducible k-points): 20 s on 4 vCPUs (Intel Xeon).", "Together these used 16 vCPU-minutes."]}}